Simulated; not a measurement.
{"formula": "AgP15", "space_group": "P-1", "property": "self-trapping of a carrier as a small polaron", "of": {"carrier": "hole"}, "method": {"name": "r²SCAN+rVV10 supercell at one k-point, searched from several distortions in PBEsol, with the carrier's self-interaction avoided by taking its energy from an orbital of the distorted, neutral cell and its forces from a run with a twentieth of it", "program": "VASP 6.6.1, with our DFT code for the permittivities", "known_error": "In 34 cases in oxides and halides, of which only three were free holes, it agreed with measurement on whether a carrier traps itself."}, "notes": ["A starting distortion around a single atom was calculated for P and Ag.", "Only a few of the crystal's bonds and sites were distorted, so a trap elsewhere isn't ruled out.", "The remaining notes are on the crystal's structure and ground state.", "The gap in r²SCAN+rVV10 is typically 20 to 30% too narrow, by our tests."], "structure": {"cell": {"a": 6.986, "b": 8.995, "c": 11.19, "alpha": 100.17, "beta": 99.12, "gamma": 106.04}, "sites": [["Ag", "2i", 0.1678, 0.2754, 0.5006], ["P", "2i", 0.0398, 0.8372, 0.3475], ["P", "2i", 0.0568, 0.4525, 0.2275], ["P", "2i", 0.1099, 0.2362, 0.8538], ["P", "2i", 0.1206, 0.6519, 0.6434], ["P", "2i", 0.1682, 0.8271, 0.0722], ["P", "2i", 0.1813, 0.4949, 0.9027], ["P", "2i", 0.1966, 0.0773, 0.1479], ["P", "2i", 0.2446, 0.6856, 0.3464], ["P", "2i", 0.2684, 0.0797, 0.3506], ["P", "2i", 0.2797, 0.8825, 0.7758], ["P", "2i", 0.3667, 0.5488, 0.6286], ["P", "2i", 0.4111, 0.7758, 0.21], ["P", "2i", 0.459, 0.5674, 0.8262], ["P", "2i", 0.449, 0.9979, 0.651], ["P", "2i", 0.4857, 0.177, 0.095]], "relaxed_in": "r²SCAN+rVV10", "starting_structure": "a calculated one from the Materials Project"}, "values": {"trapping_energy_eV": 0.0}, "ground_state": {"method": "r²SCAN+rVV10", "program": "our DFT code", "energy_above_hull_meV_per_atom": 6, "magnetic_order": "none"}, "notes_on_the_results": {"notes": ["The supercell has 64 atoms, and its images lie 9.7 Å apart. In that cell, at one k-point, VASP relaxed four starting distortions with PBEsol, in which none bound the hole, and then the likeliest of them with r²SCAN+rVV10. In r²SCAN+rVV10, at that k-point, the undistorted cell's highest filled orbital is 75% on P and 25% on Ag, counting only what lies within spheres about the atoms.", "No self-trapped hole was found. From the likeliest starting structure it spread through the cell in both functionals, even when the forces that it exerts on the atoms were artificially increased. So the trapping energy is given as 0. A large polaron, wider than the cell, isn't ruled out."]}, "run_times": {"this_property": ["Our DFT code, r²SCAN single point (32 atoms, 18 k-points): 18 s on 4 vCPUs (Intel Xeon 6975P-C).", "Our DFT code, r²SCAN single point (32 atoms, 72 k-points): 4 s on one H100 GPU.", "Our DFT code, r²SCAN single point with band energies, 3 runs (32 atoms, 18 k-points): from 4 s (bands at 30 k-points) to 5 s (bands at 82 k-points) on one H100 GPU, summing to 14 s.", "Our DFT code, r²SCAN single point with band energies (32 atoms, 18 k-points, bands at 15 k-points): 47 s on 4 vCPUs (Intel Xeon 6975P-C).", "Our DFT code, r²SCAN single point with band energies (32 atoms, 18 k-points, bands at 15 k-points): 8 s on 16 vCPUs (AMD EPYC).", "Our DFT code, r²SCAN DFPT Γ-point phonons, permittivity and Born charges with their ground state (32 atoms, 48 k-points, 480-point k-mesh for the field's response in a reduced basis): 62 min on 32 vCPUs (AMD EPYC)."]}}